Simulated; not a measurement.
{"formula": "Ba3(PO4)2", "space_group": "R-3m", "property": "point defect", "of": {"defect": "La on Ba's site", "site": ["Ba", "3a", 0, 0, 0]}, "method": {"name": "HSE06 supercell at one k-point, with the atoms held where r²SCAN left them after a search in PBEsol, and corrected for its size", "program": "VASP 6.6.1, with our DFT code for the band gap and the permittivities, and pydefect 0.10.1 for the correction", "known_error": "Twenty donors' levels were 0.13 eV from measured ones on average, but the eight deeper than 0.1 eV were 0.3 off and the worst 1.2."}, "notes": ["VASP then ran HSE06 on five of the defect's structures and on the perfect cell, with the atoms held. Those are the states that were stable in r²SCAN or might become so, with any other spin that lay lowest in PBEsol but that neither of the two could hold, and the hybrid hasn't tested any other charge. The valence-band top is the perfect cell's highest level, moved by r²SCAN's step from its k-point to the true top, and the gap of 7.0 eV is HSE06's by our DFT code.", "Where La has a partly filled d or f shell, its levels are less sure, since its structures and spins come from semilocal functionals, and a hybrid too can misplace such a shell.", "This La has its usual valence at a charge of +1, so at −1 and −3 the last electrons may be trapped on the host's atoms beside it. Only the nearest neighbours are listed, so longer bonds may be left out.", "The remaining notes are on the crystal's structure and ground state.", "The gap in r²SCAN is typically 20 to 30% too narrow, by our tests."], "caution": "Some of these results are doubtful; see the notes after them.", "values": {"host_band_gap_eV": 7.0, "stable_charges": [1, -1, -3], "transition_levels": [{"charges": "+1/-1", "above_valence_band_eV": 5.96, "below_conduction_band_eV": 1.04}, {"charges": "-1/-3", "above_valence_band_eV": 6.01, "below_conduction_band_eV": 0.99}]}, "structure": {"cell": {"a": 5.613, "c": 21.063}, "sites": [["Ba", "3a", 0, 0, 0], ["Ba", "6c", 0, 0, 0.2088], ["P", "6c", 0, 0, 0.4075], ["O", "6c", 0, 0, 0.3345], ["O", "18h", 0.1501, 0.8499, 0.5674]], "relaxed_in": "r²SCAN", "starting_structure": "a measured one from the Crystallography Open Database"}, "ground_state": {"method": "r²SCAN", "program": "our DFT code", "energy_above_hull_meV_per_atom": 0, "magnetic_order": "none"}, "notes_on_the_results": {"notes": ["Charges from +1 to −3 were calculated, in a supercell of 52 atoms whose images lie 9.6 Å apart. There, at one mean-value k-point, away from Γ, VASP relaxed 25 defect structures with PBEsol, and then, with r²SCAN, the best at each charge that the defect held. A relaxation stops, often at its first step in the second functional, once it is predicted to gain under 4 meV more in the first or 8 meV in the second, and that gain is counted. One that runs out of steps may have up to 50 meV left. The size correction (after Kumagai and Oba) uses a static permittivity of 9.8 to 15.7 by axis. Of two sites it is on the one that is lowest at a charge of +1, by 0.11 eV in PBEsol. Its other charges were started only there, and on another site its levels may differ.", "As the Fermi level rises through the gap, the defect's charge goes from +1 to −1, then −3. (+1/−1) lies 5.96 eV above the valence-band top and 1.04 eV below the conduction-band bottom. It takes more than one electron at once (negative U), and there the charge 0 lies 0.14 eV higher. (−1/−3) lies 6.01 eV above the valence-band top and 0.99 eV below the conduction-band bottom. It takes more than one electron at once (negative U), and there the charge −2 lies 0.47 eV higher.", "Counting from the valence-band top, the study from r²SCAN's energies, in the same gap, has (+1/−1) at 5.91 eV; (−1/−3) at 5.99 eV.", "At a charge of +1, it has 9 O at 2.53 to 2.99 Å, where Ba had 12 O at 2.75 to 3.24 Å (of which 3 O are now 3.48 to 3.66 Å away), and lies 0.3 Å off the site. At a charge of −1, it has 9 O at 2.08 to 3.22 Å, where Ba had 12 O at 2.75 to 3.24 Å (of which 3 O are now 3.60 to 3.85 Å away), and lies 0.4 Å off the site, and one O atom has moved 1.2 Å towards the defect's site. At a charge of −3, it has 8 O at 2.17 to 3.27 Å, where Ba had 12 O at 2.75 to 3.24 Å (of which 4 O are now 3.07 to 3.99 Å away), and lies 0.6 Å off the site, and one O atom has moved 1.0 Å off its site.", "HSE06 often makes so wide a gap too narrow, by a few tenths of an eV or, in the widest, by over 2 eV, so levels may lie further from one edge or both than is given, and one just inside the true gap may be missed."]}, "run_times": {"this_property": ["Our DFT code, r²SCAN single point (13 atoms, 4×4×4 k-mesh): 9 s on 4 vCPUs (AMD EPYC).", "Our DFT code, HSE06 single point with band energies (13 atoms, 36 k-points, bands at 4 k-points): 43 s on 16 vCPUs (AMD EPYC).", "Our DFT code, r²SCAN single point with band energies (13 atoms, 108 k-points, bands at 4 k-points): 7 s on 4 vCPUs (AMD EPYC).", "Our DFT code, r²SCAN DFPT Γ-point phonons, permittivity and Born charges with their ground state (13 atoms, 4×4×4 k-mesh, further k-points of its own for the field's response): 19 s on 16 vCPUs (AMD EPYC).", "pydefect, finite-size charge corrections, 30 runs: 2 to 3 s each on 4 vCPUs (AMD EPYC), summing to 70 s.", "Its runs, timed or not, include those on the perfect crystal, and the semilocal search for the defect's structures."]}}